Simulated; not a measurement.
{"formula": "La3AgIn12", "space_group": "P4/mmm", "property": "optical response and colour of a metal", "method": {"name": "r²SCAN", "program": "dft", "known_error": "In our tests on 21 metals, its reflectance near 633 nm missed the measured one by 4 percentage points in the median, but by 19 to 28 in copper, TiN and AuAl₂, and in an earlier test by 38 in VN."}, "notes": ["The spectrum is that of independent particles, without local fields or spin–orbit coupling. The free electrons' damping isn't calculated, but taken as 0.1 eV. The transitions between bands are smeared by 0.1 eV, and their lifetimes, which would smooth peaks and dips, are left out.", "A reflectance is a flat surface's at normal incidence, and the colour is that of its mirror reflection in daylight. They and ε are means over polarisations. The film is free-standing and has that mean ε, and the sunlight is AM1.5G. The sphere is far smaller than the wavelength, and a value for a range is a mean over photon energy.", "r²SCAN misplaces the f levels of La, so the transitions from or to them are unreliable.", "The lowest plasmon is taken as the first energy at which ε₁ rises through zero with an ε₂ under 2, or under 5 if that zero is sharp. The strongest peak of energy loss can lie far higher. Over 8 eV ε₁ often grazes zero, so the plasmon can be many eV wide, and another zero could have counted. Its energy hasn't been tested against measurement."], "structure": {"cell": {"a": 4.715, "c": 18.797}, "sites": [["La", "1a", 0, 0, 0], ["La", "2g", 0, 0, 0.2595], ["Ag", "1b", 0, 0, 0.5], ["In", "1c", 0.5, 0.5, 0], ["In", "1d", 0.5, 0.5, 0.5], ["In", "2h", 0.5, 0.5, 0.2463], ["In", "4i", 0, 0.5, 0.1287], ["In", "4i", 0, 0.5, 0.3911]], "relaxed_in": "r²SCAN", "starting_structure": "a calculated one from the Alexandria database"}, "values": {"unscreened_plasma_energy_of_free_electrons_eV": 4.41, "least_unscreened_plasma_energy_over_polarisations_eV": 3.44, "polarisation_of_plasmon_and_onset": "across c", "lowest_plasmon_eV": 11.66, "interband_onset_eV": null, "reflectance_percent": {"450 nm": 71, "550 nm": 73, "633 nm": 76, "650 nm": 76}, "permittivity_at_633_nm": {"ε1": -22, "ε2": 24}, "interband_ε2": {"0.5 eV": 95, "0.75 eV": 81, "1 eV": 56, "1.25 eV": 54, "1.5 eV": 41, "2 eV": 22, "3 eV": 8.5, "5 eV": 5.7}, "plasmonic_quality_−ε1/ε2_at_633_nm": 0.9, "colour_CIELAB": {"L*": 89, "a*": 1, "b*": 2, "C*": 2}, "sunlight_absorbed_by_an_opaque_piece_percent": 26, "daylight_through_a_10_nm_film_percent": 19, "width_of_hyperbolic_range_eV": 0.0, "absorption_of_a_small_sphere_in_water_um2_per_um3": {"400 to 700 nm": 13, "700 to 1350 nm": 2.7}, "mean_interband_ε2_from_800_to_2500_nm": 63}, "ground_state": {"method": "r²SCAN", "program": "dft", "energy_above_hull_meV_per_atom": 36, "magnetic_order": "none"}, "notes_on_the_results": {"notes": ["The free electrons' plasma energy is 4.41 eV (4.8 across c and 3.4 along c). The plasmon is given for light polarised across c, where the crystal conducts best. With the transitions between bands, the lowest plasmon lies at 11.66 eV, where that polarisation's ε₁ rises through zero and ε₂, with the free electrons' part, is 0.22.", "For light polarised across c, the ε₂ of the transitions between bands is already over 1 at 0.3 eV, the lowest energy that is looked at, so no onset is given. A clear window, in which it stays under 1 just above the plasmon, is looked for only where the plasmon lies under 5 eV.", "The absorption of a small sphere of it in water has no strong, clear peak between 0.5 and 5 eV, but rises to 91 μm² per μm³ by 5 eV. The sphere's plasmon needs ε₁ near −3.5 and a small ε₂.", "From 0.57 eV to 0.68 eV, ε₁ is negative for one polarisation and positive for another. But to count as hyperbolic it has to be larger in size than ε₂ in both, and no such range is 0.05 eV wide. Within that stretch it comes nearest at 0.63 eV, where ε is −49 + 93i across c and 3.7 + 103i along c."]}, "run_times": {"this_property": ["r²SCAN single point with independent-particle optics (16 atoms, 243 k-points, 257 bands, k·p interpolation between the k-points): 70 s on 16 vCPUs (AMD EPYC)."]}}